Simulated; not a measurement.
{"title": "A matched pair for the selective deposition of Ru: Ru(cymene)(chd), with no inhibitor, on Co(0001) and on SiO₂", "precursor": "Ru(cymene)(chd) [(1,3-cyclohexadiene)(p-cymene)ruthenium]", "co-reactant": "H₂ [hydrogen]", "series": ["Selective deposition: Ru(cymene)(chd) [(1,3-cyclohexadiene)(p-cymene)ruthenium], with no inhibitor, on two surfaces. The first is each member in turn, and the second is amorphous SiO₂ with 4.1 OH per nm²", "Selective deposition: each precursor, with no inhibitor, on two surfaces. The first is bare Co(0001), and the second is amorphous SiO₂ with 4.1 OH per nm²"], "method": "Plane-wave PAW DFT, on periodic slabs. Learned potentials quenched any glass and proposed the poses and paths, and r²SCAN+rVV10 refined the lowest, so it gives the structures, bond lengths and charges. The other functionals' energies are single points on those structures, with hybrids only where the slab has a gap. A lower pose or path may exist, and only a few sorts of first reaction were searched.", "known_errors": "Such calculations failed our test of whether they predict a measured selectivity. A kinetic rule, which we fixed beforehand, turned their energies into a call of growth on one surface, on the other, or with no selectivity. It was right for 22 of 50 published cases (44%), where always saying “no selectivity” is right for 25. Of the 25 selective cases it got 6 and had 3 backwards, and it called 9 of the other 25 selective. Where all the functionals agreed it was right for 19 of 38. On 24 further cases it got 11, as does that same guess. This tests the slabs, the energies and that rule together, and says nothing of any one energy's accuracy. The simpler comparisons of rates that are given here weren't tested themselves, and neither they nor the methods' agreement should be read as a forecast of whether or where a film grows. Each surface is one small, ideal patch, which is taken to stay as it is. A rate is that of the most reactive site that was found, however scarce, so a face with few such sites can seem as reactive as one with many. Steps, grain boundaries, dirt, later reactions, the precursor's decomposition in the gas and the growth of nuclei are left out, so a ratio of first steps' rates isn't a film's selectivity. This method's transition states missed our check against measurements: r²SCAN+rVV10 put 18 of 19, mostly of small molecules on silicon and metals, lower against the gas than experiments do, and was off by 0.38 eV on average (76% of their mean size, or 3.7 decades in a rate at 250 °C), and rev-vdW-DF2 by 0.30 eV (59%). A second check judged r²SCAN+rVV10's mean errors by pass marks that we fixed beforehand. Its measurements are mostly of small molecules, and its desorptions mostly of weakly bound ones, near 200 K. The 55 free-energy barriers to desorption from metals were 22% off, mostly too high, which passes, but is no better than guessing one value for all (rev-vdW-DF2 was 30% off, mostly too low, and misses). Without Au and Ag r²SCAN+rVV10's error is 32%, which would miss. The 31 on bare oxides and graphite were 18% off, which passes (rev-vdW-DF2 was 29% off, and misses). The 20 prefactors of desorption were 1.5 decades off, mostly too high, which only just passes, but is no better than guessing one value for all. The 16 free-energy barriers to a first reaction on metals were 26% off, mostly too low, which misses (rev-vdW-DF2 was 26% off, mostly too low, and misses). The 14 free-energy barriers to a layer's decomposition on metals were 51% off, mostly too high, which misses, and is no better than guessing one value for all (rev-vdW-DF2 was 50% off, and misses). The worst was four times too high, in a perfect layer that left its fragments no free site, and 3 more layers gave no value. The 10 chances that a precursor reacts at a collision were 4.2 decades off, too high in 8, which misses, and is no better than guessing one value for all (rev-vdW-DF2 was 4.0 decades off, too high in 8, and misses). About half of those references are our estimates from the dose that saturates a face, whereas the calculation is for its best site. The 12 chances that H₂ or CH₄ reacts at a collision with a metal were 1.6 decades off, too high in 12, which passes (rev-vdW-DF2 was 1.0 decades off, too high in 10, and passes). The 43 full layers' densities were 27% off, which misses. On metals the outcome was right for 42 of 43 molecules that react on heating, and 18 of 27 that leave whole, which misses. Another 5 of its slowest cases hadn't ended. No rate was checked for a precursor of Mo, Ru or Hf, on a native oxide, or for any precursor on a layer. The SiO₂ slab isn't in its lowest form. The values here count from the slab as it was prepared, unless they say otherwise.", "definitions": "Energies are electronic ones, in eV, with no zero-point term. A binding energy, a top and a reaction energy count from the surface and the molecule apart, and are negative where they lie lower. A reaction's top is its highest saddle, or what stands in for one, and its products may lie higher still. Its barrier is that top above the whole molecule's bound state, as it's given. No barrier was searched between that state and the gas or a path's start, so the desorption barrier is taken as the binding's size. A reaction's values are those of the site where its path was followed, and its product may lie lower at another. A table of the fastest reaction's rates takes each method's own fastest at each temperature. A star marks what is bound to the surface, and ·H a molecule or ligand that has taken up a hydrogen.", "rates": {"about": "Rates are by transition-state theory, from each named method's energies on r²SCAN+rVV10's structures, with a value for each temperature. The spread is the range of the methods' logarithms. rev-vdW-DF2 and optB88-vdW are close kin, so their agreement shows little. Gases are ideal, with their translation, rigid rotation, symmetry number and spin. Calculated vibrations are r²SCAN+rVV10's harmonic ones, of the whole molecule and of the surface's light atoms that it engages. A small imaginary one counts as real, and any under 50 cm⁻¹ is raised to that. Estimated vibrations come from a rule of ours, which turns a gas's rigid motions into soft vibrations and is fitted to calculated ones, so their prefactors are only typical ones. On 919 calculated states, most of them outside that fit, it misses the free energy's thermal part by 12% on average (about 13-fold in a rate at 280 °C), and by far more with bulky ligands, so it's shifted to match a like calculated state where there is one. Where H₂ meets a precursor's fragment, the estimate for a top or an added product is instead the median of the like calculated ones, which misses those by 7% on average. Every site is taken to cover 0.2 nm², to match the calculated one, to ignore its neighbours and to trap each molecule that strikes it while it's empty. Desorption follows from that by detailed balance. “At once” marks a constant over kT/h, about 10¹³ s⁻¹, where this theory fails and no spread is given. A reaction's rate is how fast an unreacted site is converted for good, if that were its only reaction. A product can fall back until its by-product leaves, or until a further step uses it up, which is assumed to take a second. Only the time that a site spends unreacted is counted, so a rate can exceed that step's. An H atom that splits off an arriving molecule on a metal is assumed not to return. The rate includes the wait for a molecule, so it can't exceed the collisions, and methods that all reach that limit may still differ on the barrier. Tunnelling, other conformers and a weakly bound molecule's free gliding are left out, so the spread isn't the whole error. These are single steps on an ideal face, and not rates of growth.", "celsius": [150, 250, 350], "pressures_Pa": {"precursor": 10, "co-reactant": 100}}, "surfaces": {"Co(0001)": {"is": "bare Co(0001)", "work_function_eV": {"r²SCAN+rVV10": 5.1}}, "SiO₂": {"is": "amorphous SiO₂ with 4.1 OH per nm²", "note": "This is one patch of 1.5 nm² of one glass, whose sites differ from each other and from other patches'. It has strained small rings, and hollows about 5 Å deep.", "slab's_band_edges_from_the_vacuum_eV": {"r²SCAN+rVV10": {"highest_filled": -8.15, "lowest_empty": -1.93}, "HSE06-D3(BJ)": {"highest_filled": -9.09, "lowest_empty": -1.75}}}}, "precursor_on_the_clean_surfaces": {"Co(0001)": {"cell": "1.47 nm², 112 atoms before the gas, 3×3 k-points and 510 eV", "doubts": ["Some of these results are doubtful; see the notes after them."], "whole_molecule": {"held_by": "3 bonds between its C and the face's Co", "shortest_distances_Å": {"its C to the face's Co": 2.21}, "its_most_stretched_bond": "C–H, by 6%", "bader_charge_of_the_bound_molecule_e": -0.12, "binding_energy_eV": {"r²SCAN+rVV10": -1.5, "rev-vdW-DF2": -1.15, "optB88-vdW": -1.2, "spread": "0.35 eV (23%)"}, "vibrations": "calculated", "desorption": {"log10_prefactor_per_second_at_250_C": 18.8, "log10_rate_constant_per_second": {"r²SCAN+rVV10": [0.7, 4.2, 6.5], "rev-vdW-DF2": [4.9, 7.6, 9.3], "optB88-vdW": [4.2, 7.0, 8.9], "spread": [4.2, 3.4, 2.8]}}}, "fastest_reaction_by_r²SCAN+rVV10_at_250_C": {"equation": "Ru(cymene)(chd) → Ru(cymene)* + chd*", "doubts": ["Some of these results are doubtful; see the notes after them."], "sort": "scission of its Ru–chd bond", "lengths_at_its_top_Å": {"Ru–C, parting": 2.09}, "bader_charge_of_the_gas's_atoms_at_its_end_e": -0.51, "barrier_eV": {"rev-vdW-DF2": 0.99, "optB88-vdW": 0.89}, "top_eV": {"rev-vdW-DF2": -0.16, "optB88-vdW": -0.31}, "reaction_energy_eV": {"r²SCAN+rVV10": -3.16, "rev-vdW-DF2": -2.67, "optB88-vdW": -2.76, "spread": "0.49 eV (16%)"}, "vibrations": "calculated", "log10_prefactor_per_second_at_250_C": 13.8, "notes_on_the_results": {"doubts": ["Its reaction energy is that of a lower form of the product, to which no way was calculated."]}}, "other_reactions": [{"equation": "Ru(cymene)(chd) → C₁₆H₂₁Ru* + H*, by C–H scission", "notes_on_the_results": {"doubts": ["No path was found."]}}, {"equation": "Ru(cymene)(chd) → Ru(chd)* + cymene*", "notes_on_the_results": {"doubts": ["No path was found."]}}], "notes_on_the_results": {"doubts": ["The lowest pose, at -2.58 eV in r²SCAN+rVV10, has one of the molecule's own bonds open. It isn't taken as the bound molecule, as a reaction's path opens such a bond on its way. That can be easy, and a molecule that settles in that pose is held more firmly, and may face higher barriers, than is given.", "No result was reached for scission of one of its C–H bonds, which might be fast.", "No result was reached for scission of its Ru–cymene bond, which might be fast."]}}, "SiO₂": {"cell": "1.45 nm², 101 atoms before the gas, 1×1 k-points and 540 eV", "whole_molecule": {"held_by": "no bond or hydrogen bond, going by distances", "shortest_distances_Å": {"its Ru to the face's H": 2.72}, "its_most_stretched_bond": "Ru–C, by 3%", "bader_charge_of_the_bound_molecule_e": 0.1, "binding_energy_eV": {"r²SCAN+rVV10": -1.28, "rev-vdW-DF2": -1.12, "optB88-vdW": -1.56, "HSE06-D3(BJ)": -1.37, "ωB97M-V": -1.41, "spread": "0.44 eV (34%)"}, "vibrations": "calculated", "desorption": {"log10_prefactor_per_second_at_250_C": 19.0, "log10_rate_constant_per_second": {"r²SCAN+rVV10": [5.4, 8.0, 9.8], "rev-vdW-DF2": [7.2, 9.5, 11.0], "optB88-vdW": [5.2, 7.4], "HSE06-D3(BJ)": [4.3, 7.1, 9.0], "ωB97M-V": [3.8, 6.8, 8.7]}}}, "fastest_reaction_by_r²SCAN+rVV10_at_250_C": {"equation": "O–H* + Ru(cymene)(chd) → O–Ru(cymene)(chd·H)*", "doubts": ["Some of these results are doubtful; see the notes after them."], "sort": "addition of the face's O–H to its chd ligand and its Ru", "lengths_at_its_top_Å": {"O–H, parting": 2.16, "H–C, forming": 1.1, "Ru–O, forming": 3.05}, "bader_charge_of_the_gas's_atoms_at_its_end_e": 0.79, "barrier_eV": {"r²SCAN+rVV10": 0.64, "rev-vdW-DF2": 0.65, "optB88-vdW": 0.58, "HSE06-D3(BJ)": 0.71, "ωB97M-V": 0.65, "spread": "0.13 eV (20%)"}, "top_eV": {"r²SCAN+rVV10": -0.63, "rev-vdW-DF2": -0.48, "optB88-vdW": -0.99, "HSE06-D3(BJ)": -0.66, "ωB97M-V": -0.75, "spread": "0.51 eV (81%)"}, "reaction_energy_eV": {"r²SCAN+rVV10": -1.26, "rev-vdW-DF2": -1.03, "optB88-vdW": -1.51, "HSE06-D3(BJ)": -1.16, "ωB97M-V": -1.32, "spread": "0.48 eV (38%)"}, "vibrations": "calculated", "log10_prefactor_per_second_at_250_C": 12.0, "notes_on_the_results": {"doubts": ["By r²SCAN+rVV10 at 250 °C its product mostly falls back, so its rate rests on the assumed further step, and would be higher if that is quicker.", "Its saddle is very loose, or another motion's."]}}, "other_reactions": [{"equation": "O–H* + Ru(cymene)(chd) → O–Ru(chd)(cymene·H)*", "doubts": ["Some of these results are doubtful; see the notes after them."], "r²SCAN+rVV10": {"top_eV": 0.29, "reaction_energy_eV": -0.98}, "notes_on_the_results": {"doubts": ["At 250 °C its product mostly falls back.", "A path with a saddle 0.20 eV lower was passed over, for its poorer product or its other stages.", "Its reaction energy is that of a lower form of the product, to which no way was calculated."]}}, {"equation": "Ru(cymene)(chd) → Ru(cymene)* + chd, with further changes of bonds", "doubts": ["Some of these results are doubtful; see the notes after them."], "notes_on_the_results": {"doubts": ["Its saddle is very loose, or another motion's.", "Bonds other than its own changed too, and the energies include that."]}}]}}, "co_reactant_on_the_clean_surface": {"Co(0001)": {"cell": "0.84 nm², 64 atoms before the gas, 3×3 k-points and 510 eV", "whole_molecule": {"held_by": "2 bonds between its H and the face's Co", "shortest_distances_Å": {"its H to the face's Co": 1.62}, "its_most_stretched_bond": "H–H, by 18%", "bader_charge_of_the_bound_molecule_e": -0.08, "binding_energy_eV": {"r²SCAN+rVV10": -0.34, "rev-vdW-DF2": -0.27, "optB88-vdW": -0.21, "spread": "0.13 eV (38%)"}, "vibrations": "calculated", "desorption": {"log10_prefactor_per_second_at_250_C": 14.1, "log10_rate_constant_per_second": {"r²SCAN+rVV10": [10.8, 11.4, 11.9], "rev-vdW-DF2": [11.6, 12.1, 12.4], "optB88-vdW": [12.4, 12.7, 12.9], "spread": [1.3, 1.0]}}}, "fastest_reaction_by_r²SCAN+rVV10_at_250_C": {"equation": "H₂ → H* + H*", "doubts": ["Some of these results are doubtful; see the notes after them."], "sort": "scission of its H–H bond", "lengths_at_its_top_Å": {"H–H, parting": 1.14}, "bader_charge_of_the_gas's_atoms_at_its_end_e": -0.71, "barrier_eV": {"r²SCAN+rVV10": 0.06, "rev-vdW-DF2": 0.06, "optB88-vdW": 0.09, "spread": "0.03 eV"}, "top_eV": {"r²SCAN+rVV10": -0.27, "rev-vdW-DF2": -0.21, "optB88-vdW": -0.11, "spread": "0.16 eV (59%)"}, "reaction_energy_eV": {"r²SCAN+rVV10": -1.28, "rev-vdW-DF2": -0.98, "optB88-vdW": -0.89, "spread": "0.39 eV (30%)"}, "vibrations": "calculated", "notes_on_the_results": {"doubts": ["By r²SCAN+rVV10 at 250 °C its H could return within a second, so its rate holds only if that H is carried off."]}}, "log10_rate_of_the_fastest_reaction_per_site_per_second": {"r²SCAN+rVV10": [6.3, 6.2, 6.2], "rev-vdW-DF2": [6.2, 6.2, 6.1], "optB88-vdW": [6.1, 6.0, 5.9], "spread": [0.2, 0.2, 0.3]}}}, "comparison": {"about": "These are calculated steps on ideal slabs, and no forecast of whether or where a film grows, even where the methods agree. A rule that we built on such steps called 22 of 50 published cases of selective deposition rightly (44%), where always saying “no selectivity” gets 25. What follows comes from the same states as the rates above. The precursor's uptake is how often an empty site gains it for at least a second. Where the bound molecule stays that long, every collision is assumed to count, less any that a calculated saddle before that state turns back. Otherwise it's the collisions times the chance of its likeliest reaction that leaves its central atom there. It has a range where a product can fall back or carry that atom off, or where the whole molecule, if it ignored its neighbours, would fill most sites but leaves within a second, as the further step that uses that state up takes a second or no time. Where r²SCAN+rVV10 has a by-product leave within that second, its calculated exit is the further step, and gives no range.", "log10_of_the_precursor's_uptake_on_Co(0001)_over_that_on_SiO₂": {"r²SCAN+rVV10": ["1.2 to 7.0", "1.9 to 9.2", "2.0 to 8.4"], "rev-vdW-DF2": ["0.7 to 7.4", "0.9 to 8.1", "1.1 to 6.9"], "optB88-vdW": ["-0.7 to 3.4", "-1.5 to 5.1", "-1.6 to 4.4"], "spread": [4.0, 4.1, 4.0]}, "at_250_C": "By r²SCAN+rVV10, on Co(0001) the precursor is taken up by reacting (Ru(cymene)(chd) → Ru(cymene)* + chd*), at about 10^4 s⁻¹. On SiO₂ the precursor is taken up by reacting (O–H* + Ru(cymene)(chd) → O–Ru(cymene)(chd·H)*), at about 10^-5 s⁻¹, or at about 10^2 s⁻¹ if that product, which can fall back, is used up at once. On SiO₂ that reaction may have an easier way than the one that is given, so the rate may be too low. Its calculated uptake is at least tenfold faster on Co(0001) by r²SCAN+rVV10, but left undecided between the two by rev-vdW-DF2 and optB88-vdW."}, "run_times": {"about": "Measured hours of all the calculations that this pair draws on, most of which other records share. A card is a GPU.", "programs": ["dft", "dft", "PET-MAD-S 1.6.0", "PET-OMat-S 1.0.0", "dft-python", "simple-dftd3 1.7"], "r²SCAN+rVV10": {"core_hours": 6456.45}, "rev-vdW-DF2": {"core_hours": 252.89}, "optB88-vdW": {"core_hours": 223.91}, "HSE06-D3(BJ)": {"core_hours": 36.95, "card_hours": 0.09}, "ωB97M-V": {"core_hours": 254.81, "card_hours": 0.21}, "searches, and other runs": {"core_hours": 818.92, "card_hours": 0.31}}}